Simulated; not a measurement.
{"formula": "Zr2RhGa3", "space_group": "Cm", "property": "Bader charges", "method": {"name": "r²SCAN, with Bader's analysis of the density", "program": "our DFT code", "known_error": "In our tests on over 100 crystals, our DFT code's and VASP's mean charges of an element differed by 0.01 e in the median, and by about 0.3 e at most, in perchlorates, where our DFT code's match a calculation with all the electrons."}, "notes": ["Sites are numbered by element in the order of the structure's list, and are given only where an element's atoms differ by 0.05 e or more.", "A Bader charge is not an oxidation state: in a salt it's usually smaller, and in an alloy it also counts how the atoms share the space.", "Our own script averages the atoms' charges, and gives any maximum of the density on a bond between two like atoms of a non-metal or metalloid to those atoms.", "Electrons between the atoms, as in an electride, count as an atom's unless the density has a maximum there."], "values": {"mean_charges_e": {"Zr": 1.49, "Rh": -1.44, "Ga": -0.52}, "charges_of_unlike_sites_e": {"Ga1": -0.58, "Ga2": -0.6, "Ga3": -0.37}, "mean_basin_volumes_Å3": {"Zr": 15.0, "Rh": 21.3, "Ga": 17.5}}, "structure": {"cell": {"a": 9.871, "b": 4.259, "c": 6.518, "beta": 130.79}, "sites": [["Zr", "2a", 0, 0, 0], ["Zr", "2a", 0.0758, 0, 0.5783], ["Rh", "2a", 0.3685, 0, 0.5728], ["Ga", "2a", 0.3707, 0, 0.1765], ["Ga", "2a", 0.6918, 0, 0.9663], ["Ga", "2a", 0.7032, 0, 0.4133]], "relaxed_in": "r²SCAN", "starting_structure": "a calculated one from the Alexandria database"}, "ground_state": {"method": "r²SCAN", "program": "our DFT code", "energy_above_hull_meV_per_atom": 61, "magnetic_order": "none"}, "run_times": {"this_property": ["Our DFT code, r²SCAN single point with Bader charges (6 atoms, 900 k-points): 57 s on 4 vCPUs (AMD EPYC)."]}}